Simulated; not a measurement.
{"formula": "Hf3SiO8", "space_group": "I-42m", "property": "phonon spectrum", "method": {"name": "harmonic phonons by finite displacements in r²SCAN", "program": "Our DFT code for the forces and phonopy 4.13 for the interpolation, with our own scripts for the force constants and sums", "known_error": "In our tests of r²SCAN, 11 of 136 crystals with a measured structure had an imaginary mode, and in 7 crystals whose lowest mode was at 20i to 73i cm⁻¹, VASP's lay within 9 cm⁻¹ of it."}, "notes": ["The force constants are from frozen waves at 10 distinct wavevectors, on a superlattice that is at least 13 Å across.", "The LO–TO splitting is from Born charges and ε∞ found by perturbation theory in our DFT code with r²SCAN.", "The optical frequencies at Γ are without the shift of the longitudinal modes.", "The zone's boundary is listed only where a wave doubles the cell.", "The dispersion's lines are in the reciprocal axes of the conventional cell, and run from Γ up to the wave that doubles the primitive cell. At ζ = 0 the longitudinal modes have their shift for that direction.", "A negative frequency is an imaginary one.", "Wavevectors q are in the reciprocal axes of the conventional cell.", "The values leave out spin–orbit coupling.", "The remaining notes are on the crystal's structure and ground state.", "The gap in r²SCAN is typically 20 to 30% too narrow, by our tests."], "caution": "Some of these results are doubtful; see the notes after them.", "values": {"has_imaginary_modes": true, "most_imaginary_frequency_cm-1": -18, "most_imaginary_at": "q = (0, 0, 1)", "highest_frequency_cm-1": 929, "optical_frequencies_at_gamma_cm-1": [88, 109, 109, 199, 199, 200, 212, 217, 217, 243, 301, 301, 340, 364, 369, 369, 395, 406, 510, 510, 523, 523, 563, 586, 605, 605, 626, 690, 736, 816, 822, 856, 856], "highest_longitudinal_frequency_at_gamma_cm-1": 929, "frequencies_at_zone_boundary_cm-1": {"q = (0, 0, 1)": [-18, -18, 27, 91, 91, 162, 174, 174, 186, 223, 223, 270, 280, 280, 283, 353, 353, 364, 364, 409, 476, 493, 493, 535, 556, 556, 607, 607, 611, 666, 703, 745, 823, 857, 857, 873], "q = (1/2, 1/2, 0)": [73, 83, 90, 125, 129, 140, 169, 194, 214, 228, 243, 259, 274, 284, 310, 355, 362, 365, 399, 404, 450, 501, 525, 543, 558, 576, 595, 595, 599, 632, 686, 687, 816, 847, 877, 887], "q = (1/2, 0, 1/2)": [78, 86, 109, 116, 147, 152, 168, 176, 216, 226, 226, 246, 266, 285, 318, 349, 352, 359, 376, 392, 441, 506, 521, 549, 553, 558, 575, 611, 614, 636, 694, 729, 823, 840, 858, 920]}, "dispersion_cm-1": {"(ζ, 0, 0)": {"ζ = 0": [0, 0, 0, 88, 109, 124, 199, 200, 200, 212, 217, 243, 283, 301, 309, 340, 364, 369, 395, 403, 406, 510, 511, 523, 527, 563, 586, 605, 626, 690, 736, 741, 816, 822, 856, 929], "ζ = 1/2": [63, 85, 97, 124, 140, 166, 168, 180, 207, 224, 226, 246, 267, 294, 300, 340, 354, 359, 389, 391, 454, 505, 526, 540, 545, 558, 579, 613, 616, 636, 688, 733, 824, 837, 863, 919], "ζ = 1": [-18, -18, 27, 91, 91, 162, 174, 174, 186, 223, 223, 270, 280, 280, 283, 353, 353, 364, 364, 409, 476, 493, 493, 535, 556, 556, 607, 607, 611, 666, 703, 745, 823, 857, 857, 873]}, "(ζ, ζ, 0)": {"ζ = 0": [0, 0, 0, 88, 109, 124, 199, 200, 200, 212, 217, 243, 283, 301, 309, 340, 364, 369, 395, 403, 406, 510, 511, 523, 527, 563, 586, 605, 626, 690, 736, 741, 816, 822, 856, 929], "ζ = 1/4": [57, 61, 79, 129, 133, 157, 158, 177, 214, 226, 240, 259, 269, 304, 305, 335, 366, 369, 376, 395, 436, 508, 510, 541, 550, 561, 587, 602, 618, 650, 712, 721, 819, 827, 868, 917], "ζ = 1/2": [73, 83, 90, 125, 129, 140, 169, 194, 214, 228, 243, 259, 274, 284, 310, 355, 362, 365, 399, 404, 450, 501, 525, 543, 558, 576, 595, 595, 599, 632, 686, 687, 816, 847, 877, 887]}, "(0, 0, ζ)": {"ζ = 0": [0, 0, 0, 88, 109, 109, 199, 199, 200, 217, 217, 219, 301, 301, 306, 364, 369, 369, 372, 395, 406, 510, 510, 523, 523, 583, 605, 605, 626, 690, 706, 736, 816, 856, 856, 871], "ζ = 1/2": [-13, -13, 59, 98, 101, 101, 188, 188, 210, 221, 221, 235, 291, 291, 294, 358, 358, 366, 383, 406, 419, 498, 498, 544, 544, 568, 606, 606, 618, 677, 705, 741, 820, 857, 857, 872], "ζ = 1": [-18, -18, 27, 91, 91, 162, 174, 174, 186, 223, 223, 270, 280, 280, 283, 353, 353, 364, 364, 409, 476, 493, 493, 535, 556, 556, 607, 607, 611, 666, 703, 745, 823, 857, 857, 873]}}, "density_of_states": {"bin_width_cm-1": 50, "percent_of_modes": [1, 7, 7, 7, 9, 8, 4, 11, 2, 2, 8, 8, 7, 3, 3, 0, 5, 5, 2], "percent_imaginary": 0.1}, "mean_frequency_cm-1": null, "zero_point_energy_meV_per_atom": null, "vibrational_entropy_J_per_K_mol_atoms": null, "isochoric_heat_capacity_J_per_K_mol_atoms": null}, "structure": {"cell": {"a": 4.934, "c": 10.405}, "sites": [["Hf", "2a", 0, 0, 0], ["Hf", "4d", 0, 0.5, 0.25], ["Si", "2b", 0, 0, 0.5], ["O", "8i", 0.19, 0.19, 0.1614], ["O", "8i", 0.2026, 0.2026, 0.4162]], "relaxed_in": "r²SCAN", "starting_structure": "an ordered model of a disordered alloy, made by putting other elements into a structure from the Materials Project or the Crystallography Open Database and relaxing it with the learned potential PET-OMat"}, "ground_state": {"method": "r²SCAN", "program": "our DFT code", "energy_above_hull_meV_per_atom": 58, "magnetic_order": "none"}, "notes_on_the_results": {"notes": ["There are imaginary modes at 2 of the 10 wavevectors that were calculated. The lowest calculated mode is 18i cm⁻¹ at the zone-boundary point q = (0, 0, 1). It has 76% of its kinetic energy on Hf and 20% on O, and moves the atoms mostly perpendicular to c. O moves furthest. So the crystal would probably distort at 0 K, unless zero-point motion prevents it. Heat can make such a structure stable, which harmonic phonons can't show.", "The sums over the modes don't count as values, since they need every mode to be real. With every imaginary mode taken as a real one of the same size, the sums over the zone give a mean frequency of 417 cm⁻¹, a zero-point energy of 77.6 meV per atom, and at 298 K an entropy of 17.5 and a heat capacity of 17.6 J/(K·mol of atoms). The lowest gap in the spectrum runs from 318 to 333 cm⁻¹."]}, "run_times": {"this_property": ["Our DFT code, r²SCAN single point, 15 runs (12 atoms, 128 k-points): 12 to 22 s each on 4 vCPUs (AMD EPYC), summing to 4.6 min.", "Our DFT code, r²SCAN single point, 101 runs: from 10 s (24 atoms, 64 k-points) to 65 s (48 atoms, 32 k-points) on 16 vCPUs (AMD EPYC), summing to 61 min.", "Our DFT code, r²SCAN DFPT permittivity and Born charges with their ground state (12 atoms, 75 k-points, further k-points of its own for the field's response): 8 s on 4 vCPUs (AMD EPYC).", "phonopy, phonon spectrum and thermal properties from given force constants (12 atoms): 7 s on 4 vCPUs (Intel Xeon).", "phonopy, phonon density of states from given force constants (12 atoms): 3 s on 4 vCPUs (AMD EPYC).", "phonopy, phonon dispersion from given force constants (12 atoms): 2 s on 4 vCPUs (AMD EPYC).", "Together these used 17 vCPU-hours."]}}